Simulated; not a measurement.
{"material": "amorphous As₂₀Sb₂₀Te₆₀", "family": "chalcogenide glasses", "design": {"Ge": 0, "As": 20, "Sb": 20, "Si": 0, "Ga": 0, "chalcogens": {"Te": 100}}, "nominal_atomic_percent": {"As": 20, "Sb": 20, "Te": 60.0}, "method": "One small cell of this glass, which a learned potential quenched from the melt. r²SCAN-D3 in the DFT code relaxed the atoms without spin, in a cell whose volume the potential had set, and HSE06 was run on the result. A gap lies between a cell's highest filled and lowest empty levels at Γ. The gap without tail states leaves about four orbitals per hundred atoms out of each band. The formation energy is from the elements' crystals, with no correction. The quench is many orders of magnitude faster than any real melt's, and the glass has no hydrogen or pores, so a deposited film may be denser or lighter. This composition may crystallise or unmix when it is really melted. In tests r²SCAN-D3 lowered the potential's resting cells by 20 to 75 meV/atom, so the potential's structures are approximate. No glass with Sb and without Ge was compared with measurements. In such selenides this potential has given Sb four Se at 2.72 Å, where measured Ge–Ga–Sb–Se glasses have three at 2.58 Å, so this network may be its artefact.", "check_against_measurements": "None of these values has been checked against measurements.", "atoms_in_the_cell": {"As": 16, "Sb": 16, "Te": 48}, "shows_crystalline_order": false, "formation_energy_ev_per_atom": 0.057, "r2scan_gap_ev": 0.471, "r2scan_gap_without_tail_states_ev": 1.015, "hse06_gap_ev": 0.698, "hse06_gap_without_tail_states_ev": 1.317, "relaxation": {"converged": true, "steps": 28, "energy_change_ev": -3.383, "largest_force_left_ev_per_angstrom": 0.066}, "structure_from_the_learned_potential": {"cubic_cell_side_angstrom": 13.851, "positions_angstrom": {"As": [[0.708, 3.408, 6.044], [3.031, 3.342, 0.732], [11.896, 0.944, 7.521], [2.834, 4.443, 11.154], [12.929, 1.752, 5.19], [12.38, 1.297, 13.29], [5.155, 2.397, 3.618], [4.355, 6.199, 11.998], [0.703, 1.838, 12.178], [5.49, 6.434, 5.129], [11.134, 6.32, 12.091], [13.705, 2.025, 2.532], [1.208, 4.121, 13.054], [1.881, 3.399, 2.997], [10.983, 3.25, 4.907], [11.761, 13.33, 11.647]], "Sb": [[6.931, 10.277, 0.993], [12.816, 9.794, 11.512], [9.449, 1.111, 3.983], [12.11, 5.359, 8.427], [7.813, 11.457, 10.886], [3.842, 10.311, 12.099], [0.459, 9.349, 7.726], [1.15, 12.806, 9.712], [8.618, 8.217, 5.623], [4.451, 2.185, 11.073], [11.625, 11.503, 4.836], [2.48, 5.651, 8.333], [10.486, 8.721, 1.532], [7.693, 7.431, 9.546], [13.028, 5.587, 5.633], [7.621, 4.883, 3.064]], "Te": [[6.206, 6.855, 1.394], [12.503, 11.533, 9.038], [10.984, 2.932, 11.761], [9.888, 6.576, 3.578], [5.326, 12.705, 10.82], [0.34, 7.347, 9.776], [9.834, 13.411, 6.495], [2.595, 7.786, 13.092], [6.669, 9.128, 12.169], [1.575, 7.254, 5.904], [0.548, 12.154, 5.631], [11.195, 8.714, 6.641], [2.5, 0.848, 13.844], [1.071, 11.756, 12.399], [3.554, 0.635, 4.742], [4.761, 10.445, 4.356], [9.158, 3.158, 1.289], [4.977, 0.015, 7.07], [1.364, 12.496, 2.998], [6.84, 12.102, 5.196], [6.468, 3.275, 9.383], [9.618, 0.688, 10.768], [12.776, 7.644, 13.723], [12.832, 9.006, 3.584], [8.847, 10.597, 3.623], [6.092, 0.625, 1.743], [7.628, 10.138, 8.33], [11.528, 13.313, 2.619], [0.661, 5.692, 2.588], [10.28, 3.041, 7.517], [4.262, 11.134, 0.94], [9.005, 6.803, 13.577], [3.906, 6.765, 3.014], [4.769, 8.637, 6.538], [7.593, 4.891, 11.32], [4.335, 4.407, 6.367], [0.624, 10.136, 1.632], [8.227, 5.828, 7.271], [0.207, 3.282, 8.675], [8.195, 12.707, 0.221], [4.5, 7.368, 9.549], [10.811, 11.252, 13.078], [7.155, 2.611, 5.332], [2.78, 10.737, 8.694], [6.689, 2.587, 13.694], [12.176, 4.106, 1.969], [10.557, 8.09, 10.192], [3.065, 1.525, 8.593]]}}, "structure_relaxed_by_dft": {"cubic_cell_side_angstrom": 13.851, "positions_angstrom": {"As": [[0.471, 4.097, 5.748], [2.861, 3.456, 0.557], [12.283, 0.886, 6.858], [3.292, 4.216, 11.208], [12.808, 2.339, 4.817], [12.403, 1.589, 13.148], [4.592, 2.5, 4.093], [4.698, 6.108, 12.09], [0.69, 1.97, 11.926], [5.615, 6.439, 5.091], [11.119, 6.07, 11.998], [0.016, 1.857, 2.564], [1.27, 4.305, 12.66], [1.946, 3.456, 2.866], [10.568, 3.379, 4.652], [12.074, 13.199, 11.5]], "Sb": [[7.302, 10.601, 1.166], [12.995, 9.638, 11.862], [9.166, 1.188, 3.748], [12.179, 5.297, 8.73], [8.231, 11.729, 11.411], [4.06, 10.054, 12.243], [0.404, 9.054, 7.998], [1.266, 12.654, 9.682], [8.513, 8.684, 5.997], [5.549, 1.321, 11.233], [11.324, 11.51, 4.41], [2.559, 5.41, 8.911], [10.234, 8.386, 1.146], [7.807, 7.466, 9.646], [12.537, 6.18, 5.964], [7.689, 5.169, 3.098]], "Te": [[6.334, 7.117, 1.512], [12.543, 11.368, 9.391], [10.737, 2.831, 11.551], [10.022, 6.74, 3.425], [5.636, 12.491, 10.421], [0.421, 6.98, 10.051], [10.129, 13.384, 6.306], [2.852, 7.647, 13.267], [7.003, 9.254, 12.303], [1.248, 7.414, 5.842], [0.203, 12.08, 5.187], [11.241, 9.226, 6.494], [2.373, 0.92, 13.695], [1.422, 11.839, 12.377], [2.991, 0.836, 5.472], [4.027, 9.894, 4.191], [8.884, 3.109, 1.376], [4.598, 13.635, 7.47], [0.874, 12.496, 2.537], [5.369, 12.258, 4.602], [7.361, 2.3, 9.303], [9.881, 0.414, 10.374], [12.575, 7.214, 0.025], [12.651, 9.031, 2.977], [8.007, 11.509, 4.001], [5.254, 0.906, 2.049], [7.742, 10.104, 8.345], [11.247, 13.741, 2.421], [0.545, 5.639, 3.024], [10.548, 2.948, 7.281], [4.488, 11.151, 1.019], [8.909, 6.185, 13.315], [4.02, 6.478, 2.961], [4.631, 8.471, 6.514], [7.63, 4.563, 10.936], [4.919, 4.454, 6.699], [1.117, 9.86, 1.708], [8.645, 6.104, 7.285], [0.411, 3.345, 8.402], [7.949, 13.133, 0.013], [4.756, 7.419, 9.804], [11.215, 11.362, 13.212], [6.753, 2.598, 5.605], [2.737, 10.451, 8.621], [6.013, 3.276, 0.853], [12.545, 3.627, 1.185], [10.901, 8.134, 10.299], [3.47, 1.591, 9.358]]}}, "run_times": ["a learned potential's quench at 0.5 K/ps in LAMMPS, 4 melts to a run, 4 runs (400 atoms): 4,935 to 5,961 s each on 4 vCPUs (AMD EPYC).", "a learned potential's quench of 6 small cells in LAMMPS (80 atoms): 234 s on 4 vCPUs (AMD EPYC).", "r²SCAN-D3 relaxation, 6 runs (80 atoms): 276 to 518 s each on 16 vCPUs (AMD EPYC).", "r²SCAN-D3 single point, 6 runs (80 atoms): 13 to 16 s each on 16 vCPUs (AMD EPYC, Intel Xeon).", "HSE06 single point, 6 runs (80 atoms): 39 to 51 s each on 16 vCPUs (AMD EPYC)."]}